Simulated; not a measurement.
{"formula": "LaSc3", "space_group": "P-6m2", "property": "relaxed structure and formation energy", "method": {"name": "r²SCAN", "program": "dft", "known_error": "On alloys and other crystals with few anions or none in our tests, it missed measured formation enthalpies by 0.05 eV per atom and volumes by 1.5% on average. Its competing phases and elements may have used any of our builds. Put on one zero, their energies agreed within 0.13 meV per atom in nine of ten, but about one magnetic run in fifty ended in another state."}, "notes": ["A learned potential took the relaxation's first steps, and DFT finished it. No distortion of lower symmetry was looked for, except any that an order of spins or orbitals brings, so the crystal may be unstable against one.", "The hull is built from a list of measured and predicted phases of these elements, in the same method. Most of those were relaxed by a learned potential and then loosely by DFT, which in a few left the potential's cell as it was.", "In our tests the cohesive energies of 22 transition metals missed by 0.4 eV per atom on average, and a compound carries its elements' errors in proportion.", "The states at the Fermi level are averaged over about 0.1 eV.", "A label such as Sc1 counts that element's sites, in the structure's order.", "The formation energy is relative to double hcp La and hcp Sc (ferromagnetic in r²SCAN, unlike the real metal; the moments lower that metal by about 40 meV per Sc atom).", "Our list of phases has no other structure of this formula, so none was compared.", "r²SCAN can give a metal moments that are too large, or that the real one lacks, and can choose the wrong order."], "structure": {"cell": {"a": 3.412, "c": 11.015}, "sites": [["La", "1a", 0, 0, 0], ["Sc", "1b", 0, 0, 0.5], ["Sc", "2h", "1/3", "2/3", 0.2694]], "relaxed_in": "r²SCAN", "before_relaxation": {"source": "a calculated one from the Alexandria database", "space_group": "P-6m2", "cell": {"a": 3.421, "c": 10.785}, "sites": [["La", "1a", 0, 0, 0], ["Sc", "1b", 0, 0, 0.5], ["Sc", "2h", "1/3", "2/3", 0.2678]]}}, "values": {"formation_energy_eV_per_atom": 0.087, "energy_above_hull_meV_per_atom": 87, "cohesive_energy_eV_per_atom": 3.92, "band_gap_eV": 0.0, "states_at_fermi_level_per_eV_per_atom": 1.07, "unenhanced_sommerfeld_coefficient_mJ_per_K2_per_mol_of_atoms": 2.52, "density_g_per_cm3": 4.09, "volume_Å3_per_atom": 27.77, "magnetic_order": "antiferromagnetic", "kind_of_order_is_decided_in_this_method": true, "net_moment_μB_per_formula_unit": 0.0, "dimensions_of_bonding": 3, "is_polar": false, "nearest_neighbours_Å": {"Sc–Sc": 3.21, "La–La": 3.41}, "neighbours": {"La": "6 La at 3.41 Å and 6 Sc at 3.56 Å [anticuboctahedron]", "Sc1": "12 Sc (6 at 3.21 and 6 at 3.41 Å) [anticuboctahedron]", "Sc2": "9 Sc (3 at 3.21 and 6 at 3.41 Å) and 3 La at 3.56 Å [anticuboctahedron]"}, "lowest_mixture_of_other_formulas": [{"formula": "Sc", "share_of_atoms": 0.75}, {"formula": "La", "share_of_atoms": 0.25}], "energy_above_that_mixture_meV_per_atom": 87}, "run_times": {"relaxation_and_ground_state": ["The learned potential PET-MAD, first guess at the structure, which DFT may not use (4 atoms): 17 s on 4 vCPUs (AMD EPYC).", "r²SCAN single point, 12 runs: from 7 s (4 atoms, 98 k-points, spin-polarised) to 67 s (8 atoms, 288 k-points, spin-polarised, light settings) on 4 vCPUs (AMD EPYC), summing to 7.3 min.", "r²SCAN single point, 2 runs (spin-polarised): 40 s (8 atoms, 1,200 k-points) and 43 s (16 atoms, 144 k-points, light settings) on 16 vCPUs (AMD EPYC).", "r²SCAN relaxation, 2 runs (4 atoms, 484 k-points, 5 steps): 18 s and 36 s (spin-polarised) on 4 vCPUs (AMD EPYC).", "r²SCAN relaxation, 5 runs: from 13 s (4 atoms, 2,400 k-points, 4 steps) to 78 s (4 atoms, 2,400 k-points, spin-polarised, 5 steps) on 16 vCPUs (AMD EPYC), summing to 3.4 min.", "r²SCAN single point (4 atoms, 576 k-points, spin-polarised, light settings): 1.9 min on 4 vCPUs (AMD EPYC).", "r²SCAN single point with band energies (8 atoms, 1,200 k-points, bands at 104 k-points, spin-polarised): 56 s on 16 vCPUs (AMD EPYC).", "Together these used 2.2 vCPU-hours."]}}